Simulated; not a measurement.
{"formula": "TlCuRhBr6", "space_group": "C2", "property": "refractive index and optical absorption", "method": {"name": "r²SCAN+rVV10 by independent particles, moved to HSE06's gap, without excitons, local fields, phonons or spin–orbit coupling", "program": "dft", "known_error": "We have no test on magnets, and in our tests on 54 other crystals with direct gaps over 1.2 eV, it missed the refractive index measured below the gap by 3% on average."}, "notes": ["The onsets share the error of HSE06's gap. In our tests on 44 magnetic insulators of 3d metals, HSE06 missed the measured gap, mostly an edge of absorption, by 0.7 eV on average, and was usually too wide.", "The remaining notes are on the crystal's structure and ground state.", "r²SCAN binds monovalent Cu in halides too weakly against divalent Cu and the metal, by 0.3 to 0.5 eV for each Cu atom in our tests against measurement. So it makes the real CuCl, CuBr and CuI unstable, and halides with less Cu too stable.", "Without a U, the gap in r²SCAN+rVV10 of a compound with moments on an open d shell can be several times too narrow.", "r²SCAN+rVV10 can choose the wrong magnetic order, or give one to a crystal that really has none."], "caution": "Some of these results are doubtful; see the notes after them.", "values": {"refractive_index_at_long_wavelengths": 2.53, "electronic_permittivity": 6.41, "refractive_index_at_589_nm": 2.3, "refractive_index_at_589_nm_by_polarisation": {"at 33° from c": 2.0, "at 32° from a": 2.32, "along b": 2.55}, "birefringence_at_long_wavelengths": 0.178, "birefringence_at_589_nm": 0.542, "abbe_number": null, "onset_of_direct_absorption_at_1_per_μm_eV": 1.45, "onset_above_band_gap_eV": 0.04, "onset_of_direct_absorption_at_10_per_μm_eV": 1.47, "direct_absorption_at_589_nm_per_μm": 8.5, "efficiency_of_an_ideal_solar_cell_0.5_μm_thick_by_direct_absorption_percent": 31.7}, "structure": {"cell": {"a": 6.452, "b": 11.481, "c": 7.088, "beta": 90.87}, "sites": [["Tl", "2a", 0, 0, 0], ["Cu", "2b", 0, 0.3328, 0.5], ["Rh", "2b", 0, 0.6707, 0.5], ["Br", "4c", 0.1412, 0.5132, 0.302], ["Br", "4c", 0.1851, 0.8202, 0.3085], ["Br", "4c", 0.1933, 0.1856, 0.2838]], "relaxed_in": "r²SCAN+rVV10", "starting_structure": "a calculated one from the Alexandria database"}, "ground_state": {"method": "r²SCAN+rVV10", "program": "dft", "energy_above_hull_meV_per_atom": 66, "magnetic_order": "antiferromagnetic", "kind_of_order_is_decided_in_this_method": false}, "notes_on_the_results": {"notes": ["Every transition is moved up by 1.08 eV, which makes the least direct gap 1.45 eV, as in HSE06. The band gap in HSE06 is 1.41 eV, and without phonons nothing is absorbed between the two.", "The transition across r²SCAN+rVV10's least direct gap is weak: its Kane energy 2|p|²/m is 0.14 eV, as a mean over polarisations. No transition at that point up to 3.0 eV higher has a mean Kane energy of 1 eV. But absorption is strong just above that gap, so the transition across the least direct gap doesn't describe the edge.", "The polarisations' onsets lie close together: their spread, from where one reaches 1 per μm to where all do, is 0.06 eV.", "Up to 8 eV, the mean ε₂, smoothed by 0.1 eV, has peaks of 5.7 at 1.6 eV, 4.4 at 3.1 eV, 4.5 at 4.4 eV and 4.6 at 6.1 eV.", "Light of 589 nm lies above the direct gap, so the index there is the real part of a complex one, which we haven't tested and which can change fast with the wavelength. The mean index rises by 0.4455 from 656 to 486 nm, for an Abbe number of 2.9, which doesn't count, since the crystal absorbs at or near those wavelengths.", "Sunlight (AM1.5G) offers 32.6 mA/cm² above the band gap of 1.41 eV, of which a film 500 nm thick on a mirror, with no reflection at its front, absorbs 31.0. With only the radiative loss of a perfect absorber with that gap, a film's efficiency would be 31.7%. That is as uncertain as the absorption near the edge.", "The shift exceeds the gap that it corrects, so the strength of the absorption near the edge is uncertain. Where that absorption is strong, the index is uncertain too, even at long wavelengths. In a magnet one shift for all transitions is crude, and those within an ion's own shell, which colour many such crystals, are missing. If p, d or f levels of Tl form a band edge, spin–orbit coupling mixes them, which can brighten a weak or forbidden transition, though not one that parity forbids.", "The remaining notes are on the crystal's structure and ground state.", "The crystal's relaxation began in space group P312 with 9 atoms in the primitive cell, and didn't keep that symmetry.", "Against the structure on which the magnetic orders were first compared, the lowest one's relaxation strains the crystal by up to 1.6% and shifts atoms by up to 0.10 Å."]}, "run_times": {"this_property": ["HSE06 single point with band energies (18 atoms, 18 k-points, bands at 8 k-points, spin-polarised): 77 s on 32 vCPUs (Intel Xeon).", "r²SCAN+rVV10 single point with independent-particle optics (18 atoms, 256 k-points, 194 bands, k·p interpolation between the k-points, spin-polarised): 7.8 min on 16 vCPUs (Intel Xeon).", "r²SCAN+rVV10 single point with independent-particle optics (18 atoms, 256 k-points, 1 k-point for the optics, 34 empty bands, spin-polarised): 2.6 min on 16 vCPUs (Intel Xeon).", "Together these used 3.5 vCPU-hours."]}}